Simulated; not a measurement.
{"formula": "TiAgAl", "space_group": "Imma", "property": "optical response and colour of a metal", "method": {"name": "r²SCAN", "program": "dft", "known_error": "In our tests on 21 metals, its reflectance near 633 nm missed the measured one by 4 percentage points in the median, but by 19 to 28 in copper, TiN and AuAl₂, and in an earlier test by 38 in VN."}, "notes": ["The spectrum is that of independent particles, without local fields or spin–orbit coupling. The free electrons' damping isn't calculated, but taken as 0.1 eV. The transitions between bands are smeared by 0.1 eV, and their lifetimes, which would smooth peaks and dips, are left out.", "A reflectance is a flat surface's at normal incidence, and the colour is that of its mirror reflection in daylight. They and ε are means over polarisations. The film is free-standing and has that mean ε, and the sunlight is AM1.5G. The sphere is far smaller than the wavelength, and a value for a range is a mean over photon energy.", "r²SCAN puts the filled d bands of Ag too high, so any transitions from them begin too low, in a true metal by some tenths of an eV. These are the figures of the magnetic order that is given, and can change much with that order. The plasma energy and colour can be far off if the moments are false.", "The lowest plasmon is taken as the first energy at which ε₁ rises through zero with an ε₂ under 2, or under 5 if that zero is sharp. The strongest peak of energy loss can lie far higher. Over 8 eV ε₁ often grazes zero, so the plasmon can be many eV wide, and another zero could have counted. Its energy hasn't been tested against measurement.", "The remaining notes are on the crystal's structure and ground state.", "r²SCAN can give a metal moments that are too large, or that the real one lacks, and can choose the wrong order."], "structure": {"cell": {"a": 5.296, "b": 5.244, "c": 7.241}, "sites": [["Ti", "4e", 0, 0.25, 0.6292], ["Ag", "4c", 0.25, 0.25, 0.25], ["Al", "4a", 0, 0, 0]], "relaxed_in": "r²SCAN", "starting_structure": "a guess, made by putting other elements into a known structure and scaling its cell"}, "values": {"unscreened_plasma_energy_of_free_electrons_eV": 3.81, "least_unscreened_plasma_energy_over_polarisations_eV": 3.65, "polarisation_of_plasmon_and_onset": "along b", "lowest_plasmon_eV": 13.56, "interband_onset_eV": null, "reflectance_percent": {"450 nm": 44, "550 nm": 51, "633 nm": 56, "650 nm": 57}, "permittivity_at_633_nm": {"ε1": -4.1, "ε2": 17}, "interband_ε2": {"0.5 eV": 54, "0.75 eV": 46, "1 eV": 37, "1.25 eV": 26, "1.5 eV": 23, "2 eV": 16, "3 eV": 9.4, "5 eV": 13}, "plasmonic_quality_−ε1/ε2_at_633_nm": 0.24, "colour_CIELAB": {"L*": 77, "a*": 1, "b*": 7, "C*": 7}, "sunlight_absorbed_by_an_opaque_piece_percent": 43, "daylight_through_a_10_nm_film_percent": 31, "width_of_hyperbolic_range_eV": 0.0, "absorption_of_a_small_sphere_in_water_um2_per_um3": {"400 to 700 nm": 21, "700 to 1350 nm": 5.7}, "mean_interband_ε2_from_800_to_2500_nm": 36}, "ground_state": {"method": "r²SCAN", "program": "dft", "energy_above_hull_meV_per_atom": 114, "magnetic_order": "ferromagnetic"}, "notes_on_the_results": {"notes": ["The free electrons' plasma energy is 3.81 eV (3.7 along a, 4.1 along b and 3.7 along c). The plasmon is given for light polarised along b, where the crystal conducts best. That polarisation's ε₁ first rises through zero at 2.94 eV, but with an ε₂ of 7.6 that is too damped to count as a plasmon. The lowest zero that is sharp, or has little loss, is the plasmon at 13.56 eV.", "Up to 8 eV, the mean ε₂ of the transitions between bands has a local peak of 13 at 5.0 eV. For light polarised along b, the ε₂ of the transitions between bands is already over 1 at 0.3 eV, the lowest energy that is looked at, so no onset is given. A clear window, in which it stays under 1 just above the plasmon, is looked for only where the plasmon lies under 5 eV.", "The absorption of a small sphere of it in water has no strong, clear peak between 0.5 and 5 eV. The sphere's plasmon needs ε₁ near −3.5 and a small ε₂.", "From 2.95 eV to 3.20 eV, ε₁ is negative for one polarisation and positive for another, and that is the widest of several such stretches. But to count as hyperbolic it has to be larger in size than ε₂ in both, and no such range is 0.05 eV wide. Within that stretch it comes nearest at 3.07 eV, where ε is −1.5 + 10i along a, 1.1 + 7.4i along b and 0.16 + 9.2i along c."]}, "run_times": {"this_property": ["r²SCAN single point with independent-particle optics (6 atoms, 10×10×10 k-mesh, 77 bands, k·p interpolation between the k-points, spin-polarised): 55 s on 16 vCPUs (AMD EPYC)."]}}